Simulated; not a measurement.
{"formula": "CaScIn4O8", "space_group": "R3m", "property": "Bader charges", "method": {"name": "r²SCAN, with Bader's analysis of the density", "program": "our DFT code", "known_error": "In our tests on over 100 crystals, our DFT code's and VASP's mean charges of an element differed by 0.01 e in the median, and by about 0.3 e at most, in perchlorates, where our DFT code's match a calculation with all the electrons."}, "notes": ["Sites are numbered by element in the order of the structure's list, and are given only where an element's atoms differ by 0.05 e or more.", "A Bader charge is not an oxidation state: in a salt it's usually smaller, and in an alloy it also counts how the atoms share the space.", "Our own script averages the atoms' charges, and gives any maximum of the density on a bond between two like atoms of a non-metal or metalloid to those atoms.", "Electrons between the atoms, as in an electride, count as an atom's unless the density has a maximum there."], "structure": {"cell": {"a": 6.549, "c": 15.896}, "sites": [["Ca", "3a", 0, 0, 0], ["Sc", "3a", 0, 0, 0.3722], ["In", "3a", 0, 0, 0.7507], ["In", "9b", 0.1656, 0.8344, 0.2089], ["O", "3a", 0, 0, 0.1404], ["O", "3a", 0, 0, 0.6135], ["O", "9b", 0.1501, 0.8499, 0.4608], ["O", "9b", 0.188, 0.812, 0.9573]], "relaxed_in": "r²SCAN", "starting_structure": "a calculated one from the Alexandria database"}, "values": {"mean_charges_e": {"Ca": 1.59, "Sc": 2.11, "In": 1.79, "O": -1.36}, "charges_of_unlike_sites_e": {"In1": 1.52, "In2": 1.88, "O1": -1.35, "O2": -1.31, "O3": -1.35, "O4": -1.39}, "mean_basin_volumes_Å3": {"Ca": 13.5, "Sc": 8.6, "In": 13.9, "O": 14.9}}, "ground_state": {"method": "r²SCAN", "program": "our DFT code", "energy_above_hull_meV_per_atom": 91, "magnetic_order": "none"}, "notes_on_the_results": {"notes": ["The remaining notes are on the crystal's structure and ground state.", "The ground state's Fermi level lies about 2.0 eV above a gap of about 1.7 eV, with 1 electron between them for every 14 atoms, and about 0.4 eV below a gap of about 0.6 eV, with 1 hole between them for every 14 atoms."]}, "run_times": {"this_property": ["Our DFT code, r²SCAN single point with Bader charges (14 atoms, 8×8×8 k-mesh): 41 s on 4 vCPUs (AMD EPYC)."]}}